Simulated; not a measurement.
{"series": "Loss of a proton from M(IV) with 1 × glycinate, at a net charge of +2", "what_changes": "the element M", "about": "These values are gathered from the members' own records, and the series may have further members that aren't given here. A pair of members is compared in the methods that have both. The methods disagree on it if two put it in opposite orders, each by more than any stated margin, and it's otherwise too close to tell if one is within that margin. Signs are counted likewise. A percentage is null where the mean size is within the margin. Agreement between methods doesn't show that they're right.", "quantities": [{"quantity": "pKa, with 12 outer waters", "methods_and_checks": ["Single points in def2-TZVPD and SMD water, with any CCSD(T) in a local approximation (DLPNO) and near its basis limit, on B3LYP-D4's structures and vibrations of the lowest forms that a learned potential proposed, at 25 °C. Any CCSD(T) has ωB97M-V's outer waters. All methods share their arrangements, which scatter by about 6 kJ/mol a solute, so small differences between members may be chance. Against 183 pKa values of complexes and oxoacids that were measured, or follow from measured constants, ωB97M-V's values with 12 outer waters were 1.6 powers of ten off on average (26% of their mean size), with a mean error of −0.3. The other methods' average misses were: PBE0-D3(BJ) 2.2, r²SCAN-D4 2.6, CCSD(T) 2.1 (on 81). Between like-charged cases that differ only in the ion or the ligand, the 1548 changes were off by 55% of their measured mean size, and 90% of the 1221 of a power of ten or more had the right sign. Within one oxidation state, the 563 changes were off by 80% of their measured mean size, and 85% of the 362 of a power of ten or more had the right sign. The check of ωB97M-V, whose marks were 2 powers of ten, 50% and 85%, was missed. ", {"for": ["Ti"], "about": "The local approximation can err more for a metal's oxo ions than for other species. On seven such reactions it was within 0.04 eV of canonical CCSD(T) for four, and off by 1.0, 2.2 and 2.3 powers of ten for the rest, the last being for HMnO₄'s pKa with no outer waters, which it puts at −2.0 against the canonical −4.3 (about 50% off)."}], "members": [{"member": "Ti", "note": "[TiO(C₂H₅NO₂)(H₂O)₄]²⁺ ⇌ [Ti(C₂H₅NO₂)(OH)₃(H₂O)₂]⁺ + H⁺.", "ωB97M-V": 3.2, "PBE0-D3(BJ)": 2.9, "r²SCAN-D4": 1.1}, {"member": "Zr", "note": "[Zr(C₂H₅NO₂)(OH)₂(H₂O)₄]²⁺ ⇌ [Zr(C₂H₄NO₂)(OH)₂(H₂O)₃]⁺ + H₂O + H⁺.", "ωB97M-V": -0.3, "PBE0-D3(BJ)": -4.8, "r²SCAN-D4": -2.0, "CCSD(T)": -0.9}, {"member": "Hf", "note": "[Hf(C₂H₅NO₂)(OH)₂(H₂O)₃]²⁺ ⇌ [Hf(C₂H₄NO₂)(OH)₂(H₂O)₃]⁺ + H⁺.", "ωB97M-V": 4.5, "PBE0-D3(BJ)": 3.2, "r²SCAN-D4": 3.3, "CCSD(T)": 4.6}]}, {"quantity": "pKa, with no outer waters", "methods_and_checks": ["Single points in def2-TZVPD and SMD water, with any CCSD(T) in a local approximation (DLPNO) and near its basis limit, on B3LYP-D4's structures and vibrations of the lowest forms that a learned potential proposed, at 25 °C. Each species' form was chosen by ωB97M-V, allowing for outer waters, and so needn't be its lowest without them, or in another method. Against 184 pKa values of complexes and oxoacids that were measured, or follow from measured constants, ωB97M-V's values with no outer waters were 3.7 powers of ten off on average (61% of their mean size), with a mean error of −1.6. The other methods' average misses were: PBE0-D3(BJ) 3.7, r²SCAN-D4 3.6, LC-ωPBE-D3(BJ) 3.8, CCSD(T) 4.3 (on 98). Between like-charged cases that differ only in the ion or the ligand, the 1583 changes were off by 91% of their measured mean size, and 87% of the 1256 of a power of ten or more had the right sign. Within one oxidation state, the 564 changes were off by 118% of their measured mean size, and 85% of the 363 of a power of ten or more had the right sign. The check of ωB97M-V, whose marks were 2 powers of ten, 50% and 85%, was missed. ", {"for": ["Ti"], "about": "The local approximation can err more for a metal's oxo ions than for other species. On seven such reactions it was within 0.04 eV of canonical CCSD(T) for four, and off by 1.0, 2.2 and 2.3 powers of ten for the rest, the last being for HMnO₄'s pKa with no outer waters, which it puts at −2.0 against the canonical −4.3 (about 50% off)."}], "members": [{"member": "Ti", "note": "[TiO(C₂H₅NO₂)(H₂O)₄]²⁺ ⇌ [Ti(C₂H₅NO₂)(OH)₃(H₂O)₂]⁺ + H⁺.", "ωB97M-V": -4.2, "PBE0-D3(BJ)": -2.8, "r²SCAN-D4": -5.1, "LC-ωPBE-D3(BJ)": -0.7}, {"member": "Zr", "note": "[Zr(C₂H₅NO₂)(OH)₂(H₂O)₄]²⁺ ⇌ [Zr(C₂H₄NO₂)(OH)₂(H₂O)₃]⁺ + H₂O + H⁺.", "ωB97M-V": -2.0, "PBE0-D3(BJ)": -1.1, "r²SCAN-D4": 0.4, "LC-ωPBE-D3(BJ)": -0.7, "CCSD(T)": -1.0}, {"member": "Hf", "note": "[Hf(C₂H₅NO₂)(OH)₂(H₂O)₃]²⁺ ⇌ [Hf(C₂H₄NO₂)(OH)₂(H₂O)₃]⁺ + H⁺.", "ωB97M-V": -0.8, "PBE0-D3(BJ)": 1.2, "r²SCAN-D4": 1.3, "LC-ωPBE-D3(BJ)": 1.7, "CCSD(T)": 1.0}]}]}